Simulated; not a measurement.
{"formula": "KLiBaBr4", "space_group": "P2_1/m", "property": "electric field gradients and quadrupole couplings", "method": {"name": "r²SCAN+rVV10", "program": "dft", "known_error": "In our tests on 74 crystals, 83 quadrupole couplings of various elements lay typically 10% from the measured ones, and within 25% four times in five, though small ones can be far off."}, "notes": ["The gradients are for atoms at rest. Vzz is the tensor's principal value of largest size. A coupling is the size of eQVzz/h, for the isotope's tabulated quadrupole moment Q (Stone, IAEA, INDC(NDS)-0833, 2021). A site's number counts its element's sites in the structure's order.", "The remaining notes are on the crystal's structure and ground state.", "The gap of a halide in r²SCAN+rVV10 is typically 25 to 35% too narrow, by our tests."], "values": {"sites": {"K": {"Vzz_1e21_V_per_m2": -1.09, "asymmetry": 0.5, "isotope": "39K", "quadrupole_coupling_size_MHz": 1.59, "highest_NQR_line_MHz": 0.827}, "Li": {"Vzz_1e21_V_per_m2": -0.034, "asymmetry": 0.35, "isotope": "7Li", "quadrupole_coupling_size_MHz": 0.033, "highest_NQR_line_MHz": 0.017}, "Ba": {"Vzz_1e21_V_per_m2": -6.77, "asymmetry": 0.68, "isotope": "137Ba", "quadrupole_coupling_size_MHz": 38.6, "highest_NQR_line_MHz": 20.8}, "Br1": {"Vzz_1e21_V_per_m2": -7.19, "asymmetry": 0.24, "Vzz_axis": "at 90° to its shortest bond (to Li)", "isotope": "79Br", "quadrupole_coupling_size_MHz": 53.7, "highest_NQR_line_MHz": 27.1}, "Br2": {"Vzz_1e21_V_per_m2": 6.22, "asymmetry": 0.13, "Vzz_axis": "towards a neighbouring Li", "isotope": "79Br", "quadrupole_coupling_size_MHz": 46.5, "highest_NQR_line_MHz": 23.3}, "Br3": {"Vzz_1e21_V_per_m2": -5.3, "asymmetry": 0.18, "Vzz_axis": "at 22° to its shortest bond (to Li)", "isotope": "79Br", "quadrupole_coupling_size_MHz": 39.6, "highest_NQR_line_MHz": 19.9}}}, "structure": {"cell": {"a": 7.007, "b": 7.226, "c": 9.193, "beta": 109.67}, "sites": [["K", "2e", 0.1997, 0.25, 0.0455], ["Li", "2e", 0.7607, 0.25, 0.1928], ["Ba", "2e", 0.2657, 0.25, 0.5717], ["Br", "2e", 0.573, 0.25, 0.3783], ["Br", "2e", 0.591, 0.25, 0.9127], ["Br", "4f", -0.009, 0.4965, 0.7266]], "relaxed_in": "r²SCAN+rVV10", "starting_structure": "a calculated one from the Alexandria database"}, "ground_state": {"method": "r²SCAN+rVV10", "program": "dft", "energy_above_hull_meV_per_atom": 38, "magnetic_order": "none"}, "notes_on_the_results": {"notes": ["By Löwdin's projections, Br1's p orbital along the axis of Vzz holds 1.91 electrons, and the two across it 1.84 each on average; Br2's p orbital along the axis of Vzz holds 1.83 electrons, and the two across it 1.91 each on average; Br3's p orbital along the axis of Vzz holds 1.89 electrons, and the two across it 1.85 each on average. These counts move charge from anions to cations, so they compare only between sites with like neighbours, and to about 0.03 electron. In our tests an imbalance of under 0.2 electron followed the gradient poorly."]}, "run_times": {"this_property": ["r²SCAN+rVV10 single point with electric field gradients (14 atoms, 100 k-points): 11 s on 16 vCPUs (Intel Xeon).", "r²SCAN+rVV10 single point (14 atoms, 100 k-points): 17 s on 16 vCPUs (Intel Xeon).", "Together these used 7.5 vCPU-minutes."]}}